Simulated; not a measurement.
{"formula": "Ba4GaSn", "space_group": "P-1", "property": "magnetic ground state among collinear orders", "method": {"name": "r²SCAN", "program": "dft", "known_error": "On metals with no moment on V to Ni or in an f shell in our tests, it told rightly whether a magnet has a net moment or is an antiferromagnet in 4 of 7, gave moments to 7 of 18 that have no magnetic order, and made weak magnets' moments several times too large. Its competing phases and elements may have used any of our builds. Put on one zero, their energies agreed within 0.13 meV per atom in nine of ten, but about one magnetic run in fifty ended in another state."}, "notes": ["The moments are spins alone, and a site's is that within a sphere whose radius is about 0.4 of its atom's shortest bond.", "A label such as Ba5 counts that element's sites, in the structure's order.", "The values with spin–orbit coupling rest on a further run, with no atom moved and the spins started along c. All the others leave it out.", "The polarisation is averaged over about 0.1 eV."], "caution": "Some of these results are doubtful; see the notes after them.", "values": {"magnetic_order": "ferromagnetic", "kind_of_order_is_decided_in_this_method": true, "net_moment_μB_per_formula_unit": 0.93, "magnetisation_T": 0.04, "site_moments_μB": {"Ba5": 0.11, "Ba12": 0.1, "Ba1": 0.1, "Ba16": 0.1, "Ba8": 0.08, "Ba9": 0.08, "Ba3": 0.09, "Ba14": 0.1, "Ga4": -0.08, "Ga3": 0.08, "Ga2": 0.08, "Ga1": -0.08}, "spin_polarisation_at_fermi_level_percent": 46, "with_spin_orbit": {"net_spin_moment_μB_per_formula_unit": 0.91}, "without_it_on_the_same_k_points": {"net_spin_moment_μB_per_formula_unit": 0.92}}, "structure": {"cell": {"a": 7.418, "b": 9.974, "c": 31.131, "alpha": 87.49, "beta": 88.73, "gamma": 70.74}, "sites": [["Ba", "2i", 0.1029, 0.0964, 0.3627], ["Ba", "2i", 0.1059, 0.095, 0.862], ["Ba", "2i", 0.1474, 0.4603, 0.6807], ["Ba", "2i", 0.1478, 0.456, 0.1797], ["Ba", "2i", 0.1652, 0.4441, 0.5534], ["Ba", "2i", 0.1717, 0.4453, 0.0517], ["Ba", "2i", 0.2323, 0.8081, 0.9768], ["Ba", "2i", 0.2355, 0.8054, 0.4777], ["Ba", "2i", 0.2647, 0.6916, 0.2719], ["Ba", "2i", 0.2667, 0.6943, 0.7732], ["Ba", "2i", 0.3309, 0.0536, 0.1976], ["Ba", "2i", 0.3318, 0.0571, 0.6971], ["Ba", "2i", 0.3517, 0.0421, 0.0696], ["Ba", "2i", 0.3528, 0.0415, 0.5696], ["Ba", "2i", 0.3937, 0.4054, 0.8878], ["Ba", "2i", 0.3974, 0.4023, 0.3871], ["Ga", "2i", 0.0735, 0.7525, 0.8754], ["Ga", "2i", 0.0762, 0.7513, 0.3748], ["Ga", "2i", 0.4236, 0.7474, 0.375], ["Ga", "2i", 0.4261, 0.7479, 0.8747], ["Sn", "2i", 0.201, 0.206, 0.9675], ["Sn", "2i", 0.2025, 0.2067, 0.4679], ["Sn", "2i", 0.297, 0.2944, 0.782], ["Sn", "2i", 0.298, 0.2921, 0.2824]], "relaxed_in": "r²SCAN", "starting_structure": "a calculated one from the Alexandria database"}, "ground_state": {"method": "r²SCAN", "program": "dft", "energy_above_hull_meV_per_atom": 54}, "notes_on_the_results": {"notes": ["By their coarse meshes of k-points, the list's energies can be several meV off.", "The crystal's relaxation began in space group C2/c with 12 atoms in the primitive cell, and didn't keep that symmetry.", "DFT often gives a metal weak moments that the real one lacks, so this one's may not be real.", "This is the lowest state found from 16 collinear starts. The list's distances and energies, per magnetic atom, are from rougher runs with fewer k-points, on one structure from earlier in the search, far from the final one. With the two compared states relaxed and with the full k-points, the best other state lies 44 meV per magnetic atom higher. Most of the moment lies outside the spheres of the atoms that count as magnetic, so these energies aren't couplings between those atoms' spins. The atoms that count as magnetic here are half of the Ba and all of the Ga."]}}